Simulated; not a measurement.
{"formula": "Ba2GaNbO6", "space_group": "Fm-3m", "property": "point defect", "of": {"defect": "F on O's site"}, "method": {"name": "HSE06 supercell at one k-point, with the atoms held where r²SCAN left them after a search in PBEsol, and corrected for its size", "program": "VASP 6.6.1, with our DFT code for the band gap and the permittivities, and pydefect 0.10.1 for the correction"}, "notes": ["Charges from +1 to −1 were calculated, in a supercell of 60 atoms whose images lie 9.9 Å apart. There, at one mean-value k-point, away from Γ, VASP relaxed eight defect structures with PBEsol, and then, with r²SCAN, the best at each charge that the defect held. A relaxation stops, often at its first step in the second functional, once it is predicted to gain under 4 meV more in the first or 8 meV in the second, and that gain is counted. One that runs out of steps may have up to 50 meV left. The size correction (after Kumagai and Oba) uses a static permittivity of 33.", "Only the nearest neighbours are listed, so longer bonds may be left out.", "In such a compound of Nb, HSE06's gap may be too wide as well as too narrow, and the levels' depths err with it.", "The remaining notes are on the crystal's structure and ground state.", "In a wide-gap oxide of Ti, V, Nb, Ta, Mo or W, the gap in r²SCAN is typically 0 to 15% below the measured edge of absorption, by our tests."], "caution": "Some of these results are doubtful; see the notes after them.", "structure": {"cell": {"a": 8.064}, "sites": [["Ba", "8c", 0.25, 0.25, 0.25], ["Ga", "4a", 0, 0, 0], ["Nb", "4b", 0.5, 0.5, 0.5], ["O", "24e", 0.2516, 0, 0]], "relaxed_in": "r²SCAN", "starting_structure": "a calculated one from the Alexandria database"}, "values": {"host_band_gap_eV": 4.81, "stable_charges": [1, 0], "further_charges_may_be_stable": true, "transition_levels": [{"charges": "+1/0", "above_valence_band_eV": 4.02, "below_conduction_band_eV": 0.79}]}, "ground_state": {"method": "r²SCAN", "program": "our DFT code", "energy_above_hull_meV_per_atom": 0, "magnetic_order": "none"}, "notes_on_the_results": {"notes": ["VASP then ran HSE06 on three of the defect's structures and on the perfect cell, with the atoms held. Those are the states that were stable in r²SCAN or might become so, and the hybrid hasn't tested any other charge. The valence-band top is the perfect cell's highest level, moved by r²SCAN's step from its k-point to the true top, and the gap of 4.8 eV is HSE06's by our DFT code.", "As the Fermi level rises through the gap, the defect's charge goes from +1 to 0. (+1/0) lies 4.02 eV above the valence-band top and 0.79 eV below the conduction-band bottom. No negative state was found to be stable in the gap (but no starting structure put a second electron into the first one's distortion).", "Counting from the valence-band top, the study from r²SCAN's energies, in the same gap, has (+1/0) at 3.90 eV. That study's energy at a charge of 0 isn't plain r²SCAN's, whose self-interaction tends to spread a carrier. The trapped electron's energy is taken from its orbital, as calculated in the same structure without that carrier.", "At a charge of +1, it has 1 Ga at 2.11 Å, 1 Nb at 2.23 Å and 4 Ba at 2.86 Å, where O had 1 Nb at 2.00 Å, 1 Ga at 2.03 Å and 4 Ba at 2.85 Å. At a charge of 0, with one unpaired electron and 83% of the atoms' spin on one Nb, it has 1 Ga at 2.07 Å, 1 Nb at 2.22 Å and 4 Ba at 2.84 to 2.87 Å, where O had 1 Nb at 2.00 Å, 1 Ga at 2.03 Å and 4 Ba at 2.85 Å.", "With self-interaction taken out, the study in r²SCAN traps an electron 0.91 eV from the conduction-band bottom, at a charge of 0. Methods can differ by half an eV or more on such a carrier, even on one structure.", "At a charge of −1 the extra electrons spread widely from each of the search's usual starting structures that settled in PBEsol, whose conduction band lies too low. A DX centre isn't ruled out."], "on_the_method": {"known_error": "Twenty donors' levels were 0.13 eV from measured ones on average, but the eight deeper than 0.1 eV were 0.3 off and the worst 1.2."}}, "run_times": {"this_property": ["Our DFT code, r²SCAN single point (10 atoms, 4×4×4 k-mesh): 5 s on 4 vCPUs (Intel Xeon).", "Our DFT code, HSE06 single point with band energies (10 atoms, 4×4×4 k-mesh, bands at 1 k-point): 11 s on 16 vCPUs (AMD EPYC).", "Our DFT code, r²SCAN single point with band energies (10 atoms, 5×5×5 k-mesh, bands at 4 k-points): 5 s on 4 vCPUs (Intel Xeon).", "Our DFT code, r²SCAN DFPT Γ-point phonons, permittivity and Born charges with their ground state (10 atoms, 4×4×4 k-mesh, further k-points of its own for the field's response): 54 s on 4 vCPUs (Intel Xeon).", "pydefect, finite-size charge corrections, 11 runs: 2 to 3 s each on 4 vCPUs, summing to 28 s.", "Its runs, timed or not, include those on the perfect crystal, and the semilocal search for the defect's structures."]}}